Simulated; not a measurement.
{"formula": "Sc5In6", "space_group": "Immm", "property": "plasma frequency and Fermi velocity", "method": {"name": "r²SCAN", "program": "The DFT code and BoltzTraP2 26.3.1", "known_error": "In our tests on 28 metals, its plasma frequencies missed the measured ones by 13% in the median and were mostly too high, most of all in the magnets Fe and FeSn, at 1.7 and 2.6 times the measured."}, "notes": ["BoltzTraP2 interpolated the bands from 980 irreducible k-points. The sums over the Fermi surface are at 300 K, without spin–orbit coupling. The plasma frequency is Drude's, unscreened. All electrons are taken to have one mean free path λ, which isn't calculated. Correlations that make electrons heavier are left out.", "These are the figures of the magnetic order that is given, and can change much with that order."], "caution": "The crystal's structure or ground state is in some doubt; see the notes after the results.", "values": {"plasma_frequency_eV": 3.01, "rms_fermi_velocity_1e5_m_per_s": 3.66, "resistivity_times_mean_free_path_1e-16_ohm_m2": 22.5, "lowest_plasma_frequency_eV": 2.61, "highest_plasma_frequency_eV": 3.34, "resistivity_times_mean_free_path_along_best_axis_1e-16_ohm_m2": 18.3, "resistivity_times_mean_free_path_along_worst_axis_1e-16_ohm_m2": 32.4, "spin_polarisation_of_current_percent": -26}, "structure": {"cell": {"a": 4.958, "b": 7.019, "c": 14.78}, "sites": [["Sc", "2a", 0, 0, 0], ["Sc", "4i", 0, 0, 0.3201], ["Sc", "4j", 0.5, 0, 0.158], ["In", "4h", 0, 0.214, 0.5], ["In", "8l", 0, 0.27, 0.1565]], "relaxed_in": "r²SCAN", "starting_structure": "a calculated one from the Alexandria database"}, "ground_state": {"method": "r²SCAN", "program": "dft", "energy_above_hull_meV_per_atom": 67, "magnetic_order": "ferromagnetic", "kind_of_order_is_decided_in_this_method": false}, "notes_on_the_results": {"notes": ["The plasma frequency is 3.34 eV along b, 3.02 along a and 2.61 along c, with a root mean square of 3.01.", "The resistivity times λ is 18.3 × 10⁻¹⁶ Ω m² along b, 20.9 along a and 32.4 along c, with a harmonic mean of 22.5.", "The mean plasma frequency is 1.83 eV for the majority spin and 2.38 eV for the minority spin, which add in squares. In these sums the two spins have 0.35 and 0.26 states per eV and atom, with root-mean-square velocities of 2.94 and 4.45 × 10⁵ m/s. With one relaxation time, the current's spin polarisation is 26%, in favour of the minority spin.", "The remaining notes are on the crystal's structure and ground state.", "The magnetic order is undecided, since the lowest states are too close to rank with confidence. DFT often gives a metal weak moments that the real one lacks, so this one's may not be real."]}, "run_times": {"this_property": ["r²SCAN single point with band energies, 7 runs (11 atoms, 480 k-points, spin-polarised): from 30 s (bands at 65 k-points) to 89 s (bands at 980 k-points) on 16 vCPUs (AMD EPYC), summing to 7.0 min.", "BoltzTraP2, band interpolation and Boltzmann transport, 4 runs (11 atoms, 14 bands): from 4 s (65 irreducible k-points) to 11 s (980 irreducible k-points) on 4 vCPUs (AMD EPYC), summing to 27 s.", "Together these used 1.9 vCPU-hours."]}}